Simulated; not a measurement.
{"formula": "Mg3Te4O11", "space_group": "P-1", "property": "orbital make-up of the electronic states", "method": {"name": "r²SCAN, with Löwdin's projections of the states", "program": "our DFT code", "known_error": "In our tests on 61 crystals, our DFT code and VASP agreed within 0.05 eV on a centre and 1 point on a share nine times in ten, but another choice of orbitals often changes a share by 10 to 60% of itself, and typically moves a centre by 0.1 eV, or by 0.3 for an early metal's d and 0.7 for a metal's p."}, "notes": ["Our DFT code projects the states on free atoms' orbitals, made orthogonal by Löwdin's method, and our own script averages over energy, so counts and shares are approximate.", "A shell's centre is the mean energy of the middle 80% of its filled states, over all its element's atoms, and its marks are the means around their 10% and 90% points. Its count includes its share of the bonds, so a formally empty shell has one too.", "What a shell has below the lowest energy that is counted, as in the 2s bands of N, O and F, is left out, so its count can be short.", "Energies are from the valence-band top, and states are counted down to −12 eV, or −17 for Te 5s. A shell may have gaps between its marks, so its centre is a mean and needn't be a level. Weight in a distant band can pull a mark far out, and the centre too.", "The shares of the highest filled and the lowest empty state are means over any states that are degenerate with them. Those within 0.3 eV can differ, since a flatter band nearby can outweigh that state.", "The rest of the states lies in shells that aren't named, such as most elements' outer s, or in no orbital, as between the atoms. Most metals' empty p shells aren't projected on, so their neighbours' counts and shares take in part of that weight.", "These states are calculated without spin–orbit coupling, which would split Te 5p.", "The remaining notes are on the crystal's structure and ground state.", "The gap in r²SCAN is typically 20 to 30% too narrow, by our tests."], "structure": {"cell": {"a": 8.2, "b": 8.46, "c": 8.955, "alpha": 63.66, "beta": 69.16, "gamma": 71.38}, "sites": [["Mg", "2i", 0.0365, 0.2979, 0.3393], ["Mg", "2i", 0.4205, 0.5315, 0.3548], ["Mg", "2i", 0.4589, 0.1542, 0.0904], ["Te", "2i", 0.1693, 0.8738, 0.2304], ["Te", "2i", 0.1958, 0.5853, 0.9466], ["Te", "2i", 0.2477, 0.22, 0.7577], ["Te", "2i", 0.3062, 0.9409, 0.5506], ["O", "2i", 0.0836, 0.8756, 0.6657], ["O", "2i", 0.1067, 0.4941, 0.8346], ["O", "2i", 0.1608, 0.6712, 0.4409], ["O", "2i", 0.2119, 0.1895, 0.4873], ["O", "2i", 0.2582, 0.366, 0.1208], ["O", "2i", 0.2856, 0.9906, 0.2898], ["O", "2i", 0.338, 0.1101, 0.9524], ["O", "2i", 0.3506, 0.9763, 0.7484], ["O", "2i", 0.3661, 0.7301, 0.1306], ["O", "2i", 0.4098, 0.6143, 0.7773], ["O", "2i", 0.4263, 0.3483, 0.5992]], "relaxed_in": "r²SCAN", "starting_structure": "a calculated one from the Alexandria database"}, "values": {"filled_shells": {"Te 5s": {"electrons_per_atom": 1.3, "centre_eV": -8.08, "lower_mark_eV": -10.5, "upper_mark_eV": -0.7}, "Te 5p": {"electrons_per_atom": 1.9, "centre_eV": -4.23, "lower_mark_eV": -6.1, "upper_mark_eV": -1.1}, "O 2p": {"electrons_per_atom": 5.1, "centre_eV": -2.62, "lower_mark_eV": -5.7, "upper_mark_eV": -0.8}}, "shares_within_0.3_eV_of_the_valence_band_top_percent": {"O 2p": 72, "Te 5s": 13, "Te 5p": 11, "the rest": 3}, "shares_within_0.3_eV_of_the_conduction_band_bottom_percent": {"Te 5p": 52, "O 2p": 24, "Te 5s": 4, "the rest": 20}, "shares_of_the_highest_filled_state_percent": {"O 2p": 71, "Te 5s": 15, "Te 5p": 11, "the rest": 3}, "shares_of_the_lowest_empty_state_percent": {"Te 5p": 52, "O 2p": 22, "Te 5s": 4, "the rest": 22}}, "ground_state": {"method": "r²SCAN", "program": "our DFT code", "energy_above_hull_meV_per_atom": 71, "magnetic_order": "none"}, "run_times": {"this_property": ["Our DFT code, r²SCAN single point with density of states (36 atoms, 4×4×4 k-mesh, 448-point k-mesh for the density of states): 2.0 min on 16 vCPUs (AMD EPYC)."]}}